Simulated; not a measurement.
{"series": "Selective deposition: a molecule's loss from a layer of tBuCOOH [pivalic acid] on bare Cu(111), by each co-reactant", "what_changes": "the co-reactant", "about": "These values are gathered from the members' own records, and the series may have further members that aren't given here. A pair of members is compared in the methods that have both. The methods disagree on it if two put it in opposite orders, each by more than any stated margin, and it's otherwise too close to tell if one is within that margin. Signs are counted likewise. A percentage is null where the mean size is within the margin. Agreement between methods doesn't show that they're right.", "quantities": [{"quantity": "the energy of the fastest reaction's top, from the reactants, in eV", "methods_and_checks": ["Each member is the first loss from one small, full layer, of a molecule from its better-held half (or of the nearest pairs, for a disulfide). A molecule's going back as it came is left out of the losses by heat. Which sorts were searched depends on what lies near those molecules, such as a proton of the face's, so a difference between members may be their packings' doing. A lower path, or another reaction altogether, may exist. Plane-wave PAW DFT on slabs in the DFT code. Learned potentials proposed the structures, r²SCAN+rVV10 converged them, and any other method is a single point on those. Energies have no zero-point terms. The fastest of the searched reactions is taken for each member, by transition-state theory at 250 °C and 10 Pa, so its sort can change along the series. No rate can exceed the gas's collisions with a site. A star marks what is bound to the surface, and an amorphous face is one small patch, whose sites may not be typical. A product can fall back until its by-product leaves, or until a further step uses it up, which is assumed to take a second. An H atom that splits off an arriving molecule on a metal is assumed not to return. This method's transition states missed our check against measurements: r²SCAN+rVV10 put 18 of 19, mostly of small molecules on silicon and metals, lower against the gas than experiments do, and was off by 0.38 eV on average (76% of their mean size, or 3.7 decades in a rate at 250 °C), and rev-vdW-DF2 by 0.30 eV (59%). A second check judged r²SCAN+rVV10's mean errors by pass marks that we fixed beforehand. Its measurements are mostly of small molecules, and its desorptions mostly of weakly bound ones, near 200 K. The 55 free-energy barriers to desorption from metals were 22% off, mostly too high, which passes, but is no better than guessing one value for all (rev-vdW-DF2 was 30% off, mostly too low, and misses). Without Au and Ag r²SCAN+rVV10's error is 32%, which would miss. The 31 on bare oxides and graphite were 18% off, which passes (rev-vdW-DF2 was 29% off, and misses). The 20 prefactors of desorption were 1.5 decades off, mostly too high, which only just passes, but is no better than guessing one value for all. The 16 free-energy barriers to a first reaction on metals were 26% off, mostly too low, which misses (rev-vdW-DF2 was 26% off, mostly too low, and misses). The 14 free-energy barriers to a layer's decomposition on metals were 51% off, mostly too high, which misses, and is no better than guessing one value for all (rev-vdW-DF2 was 50% off, and misses). The worst was four times too high, in a perfect layer that left its fragments no free site, and 3 more layers gave no value. The 10 chances that a precursor reacts at a collision were 4.2 decades off, too high in 8, which misses, and is no better than guessing one value for all (rev-vdW-DF2 was 4.0 decades off, too high in 8, and misses). About half of those references are our estimates from the dose that saturates a face, whereas the calculation is for its best site. The 12 chances that H₂ or CH₄ reacts at a collision with a metal were 1.6 decades off, too high in 12, which passes (rev-vdW-DF2 was 1.0 decades off, too high in 10, and passes). The 43 full layers' densities were 27% off, which misses. On metals the outcome was right for 42 of 43 molecules that react on heating, and 18 of 27 that leave whole, which misses. Another 5 of its slowest cases hadn't ended. No rate was checked for a precursor of Mo, Ru or Hf, on a native oxide, or for any precursor on a layer. These are calculated steps on ideal slabs, and no forecast of whether or where a film grows, even where the methods agree. A rule that we built on such steps called 22 of 50 published cases of selective deposition rightly (44%), where always saying “no selectivity” gets 25."], "members": [{"member": "H₂ [hydrogen]", "note": "C₅H₉O₂* + H₂ → tBuCOOH + H*. Its cell is the wider one. ", "r²SCAN+rVV10": 0.49, "rev-vdW-DF2": 0.56, "optB88-vdW": 0.64}, {"member": "H₂O [water]", "note": "C₅H₉O₂* + H₂O → tBuCOOH + OH*. A stretch of its way has no located saddle, and a higher one may lie there. In r²SCAN+rVV10 its products lie 0.98 eV above that top, which can matter more to its rate. Its cell is the wider one.", "r²SCAN+rVV10": -0.35, "rev-vdW-DF2": -0.22, "optB88-vdW": -0.28}], "agreement": {"margin": 0.03, "all methods": {"on_each_member's_sign": {"agree": 2, "disagree": 0}, "on_each_pair's_order": {"agree": 1, "disagree": 0}}, "rev-vdW-DF2 against r²SCAN+rVV10": {"on_each_member's_sign": {"agree": 2, "disagree": 0}, "on_each_pair's_order": {"agree": 1, "disagree": 0}, "mean_difference": 0.1, "mean_absolute_difference_as_percent_of_the_mean_size": 23.8, "mean_absolute_difference_in_changes_between_members_as_percent_of_their_mean_size": 7.1}, "optB88-vdW against r²SCAN+rVV10": {"on_each_member's_sign": {"agree": 2, "disagree": 0}, "on_each_pair's_order": {"agree": 1, "disagree": 0}, "mean_difference": 0.11, "mean_absolute_difference_as_percent_of_the_mean_size": 26.2, "mean_absolute_difference_in_changes_between_members_as_percent_of_their_mean_size": 9.5}}}, {"quantity": "the fastest reaction's barrier from the bound molecule, in eV", "methods_and_checks": ["Each member is the first loss from one small, full layer, of a molecule from its better-held half (or of the nearest pairs, for a disulfide). A molecule's going back as it came is left out of the losses by heat. Which sorts were searched depends on what lies near those molecules, such as a proton of the face's, so a difference between members may be their packings' doing. A lower path, or another reaction altogether, may exist. Plane-wave PAW DFT on slabs in the DFT code. Learned potentials proposed the structures, r²SCAN+rVV10 converged them, and any other method is a single point on those. Energies have no zero-point terms. The fastest of the searched reactions is taken for each member, by transition-state theory at 250 °C and 10 Pa, so its sort can change along the series. No rate can exceed the gas's collisions with a site. A star marks what is bound to the surface, and an amorphous face is one small patch, whose sites may not be typical. A product can fall back until its by-product leaves, or until a further step uses it up, which is assumed to take a second. An H atom that splits off an arriving molecule on a metal is assumed not to return. This method's transition states missed our check against measurements: r²SCAN+rVV10 put 18 of 19, mostly of small molecules on silicon and metals, lower against the gas than experiments do, and was off by 0.38 eV on average (76% of their mean size, or 3.7 decades in a rate at 250 °C), and rev-vdW-DF2 by 0.30 eV (59%). A second check judged r²SCAN+rVV10's mean errors by pass marks that we fixed beforehand. Its measurements are mostly of small molecules, and its desorptions mostly of weakly bound ones, near 200 K. The 55 free-energy barriers to desorption from metals were 22% off, mostly too high, which passes, but is no better than guessing one value for all (rev-vdW-DF2 was 30% off, mostly too low, and misses). Without Au and Ag r²SCAN+rVV10's error is 32%, which would miss. The 31 on bare oxides and graphite were 18% off, which passes (rev-vdW-DF2 was 29% off, and misses). The 20 prefactors of desorption were 1.5 decades off, mostly too high, which only just passes, but is no better than guessing one value for all. The 16 free-energy barriers to a first reaction on metals were 26% off, mostly too low, which misses (rev-vdW-DF2 was 26% off, mostly too low, and misses). The 14 free-energy barriers to a layer's decomposition on metals were 51% off, mostly too high, which misses, and is no better than guessing one value for all (rev-vdW-DF2 was 50% off, and misses). The worst was four times too high, in a perfect layer that left its fragments no free site, and 3 more layers gave no value. The 10 chances that a precursor reacts at a collision were 4.2 decades off, too high in 8, which misses, and is no better than guessing one value for all (rev-vdW-DF2 was 4.0 decades off, too high in 8, and misses). About half of those references are our estimates from the dose that saturates a face, whereas the calculation is for its best site. The 12 chances that H₂ or CH₄ reacts at a collision with a metal were 1.6 decades off, too high in 12, which passes (rev-vdW-DF2 was 1.0 decades off, too high in 10, and passes). The 43 full layers' densities were 27% off, which misses. On metals the outcome was right for 42 of 43 molecules that react on heating, and 18 of 27 that leave whole, which misses. Another 5 of its slowest cases hadn't ended. No rate was checked for a precursor of Mo, Ru or Hf, on a native oxide, or for any precursor on a layer. These are calculated steps on ideal slabs, and no forecast of whether or where a film grows, even where the methods agree. A rule that we built on such steps called 22 of 50 published cases of selective deposition rightly (44%), where always saying “no selectivity” gets 25."], "members": [{"member": "H₂ [hydrogen]", "note": "C₅H₉O₂* + H₂ → tBuCOOH + H*. Its cell is the wider one. ", "r²SCAN+rVV10": 0.72, "rev-vdW-DF2": 0.69, "optB88-vdW": 0.76}, {"member": "H₂O [water]", "note": "C₅H₉O₂* + H₂O → tBuCOOH + OH*. A stretch of its way has no located saddle, and a higher one may lie there. In r²SCAN+rVV10 its products lie 0.98 eV above that top, which can matter more to its rate. Its cell is the wider one.", "r²SCAN+rVV10": 0.84, "rev-vdW-DF2": 0.76, "optB88-vdW": 0.76}], "agreement": {"margin": 0.03, "all methods": {"on_each_member's_sign": {"agree": 2, "disagree": 0}, "on_each_pair's_order": {"agree": 0, "disagree": 0, "too_close_to_tell": 1}}, "rev-vdW-DF2 against r²SCAN+rVV10": {"on_each_member's_sign": {"agree": 2, "disagree": 0}, "on_each_pair's_order": {"agree": 1, "disagree": 0}, "mean_difference": -0.055, "mean_absolute_difference_as_percent_of_the_mean_size": 7.1, "mean_absolute_difference_in_changes_between_members_as_percent_of_their_mean_size": 41.7}, "optB88-vdW against r²SCAN+rVV10": {"on_each_member's_sign": {"agree": 2, "disagree": 0}, "on_each_pair's_order": {"agree": 0, "disagree": 0, "too_close_to_tell": 1}, "mean_difference": -0.02, "mean_absolute_difference_as_percent_of_the_mean_size": 7.7, "mean_absolute_difference_in_changes_between_members_as_percent_of_their_mean_size": 100.0}}}, {"quantity": "the fastest reaction's effective free-energy barrier G at 250 °C and 10 Pa, in eV, such that its rate for a site is (kT/h) exp(−G/kT)", "methods_and_checks": ["Each member is the first loss from one small, full layer, of a molecule from its better-held half (or of the nearest pairs, for a disulfide). A molecule's going back as it came is left out of the losses by heat. Which sorts were searched depends on what lies near those molecules, such as a proton of the face's, so a difference between members may be their packings' doing. A lower path, or another reaction altogether, may exist. Plane-wave PAW DFT on slabs in the DFT code. Learned potentials proposed the structures, r²SCAN+rVV10 converged them, and any other method is a single point on those. Energies have no zero-point terms. The fastest of the searched reactions is taken for each member, by transition-state theory at 250 °C and 10 Pa, so its sort can change along the series. No rate can exceed the gas's collisions with a site. A star marks what is bound to the surface, and an amorphous face is one small patch, whose sites may not be typical. A product can fall back until its by-product leaves, or until a further step uses it up, which is assumed to take a second. An H atom that splits off an arriving molecule on a metal is assumed not to return. This method's transition states missed our check against measurements: r²SCAN+rVV10 put 18 of 19, mostly of small molecules on silicon and metals, lower against the gas than experiments do, and was off by 0.38 eV on average (76% of their mean size, or 3.7 decades in a rate at 250 °C), and rev-vdW-DF2 by 0.30 eV (59%). A second check judged r²SCAN+rVV10's mean errors by pass marks that we fixed beforehand. Its measurements are mostly of small molecules, and its desorptions mostly of weakly bound ones, near 200 K. The 55 free-energy barriers to desorption from metals were 22% off, mostly too high, which passes, but is no better than guessing one value for all (rev-vdW-DF2 was 30% off, mostly too low, and misses). Without Au and Ag r²SCAN+rVV10's error is 32%, which would miss. The 31 on bare oxides and graphite were 18% off, which passes (rev-vdW-DF2 was 29% off, and misses). The 20 prefactors of desorption were 1.5 decades off, mostly too high, which only just passes, but is no better than guessing one value for all. The 16 free-energy barriers to a first reaction on metals were 26% off, mostly too low, which misses (rev-vdW-DF2 was 26% off, mostly too low, and misses). The 14 free-energy barriers to a layer's decomposition on metals were 51% off, mostly too high, which misses, and is no better than guessing one value for all (rev-vdW-DF2 was 50% off, and misses). The worst was four times too high, in a perfect layer that left its fragments no free site, and 3 more layers gave no value. The 10 chances that a precursor reacts at a collision were 4.2 decades off, too high in 8, which misses, and is no better than guessing one value for all (rev-vdW-DF2 was 4.0 decades off, too high in 8, and misses). About half of those references are our estimates from the dose that saturates a face, whereas the calculation is for its best site. The 12 chances that H₂ or CH₄ reacts at a collision with a metal were 1.6 decades off, too high in 12, which passes (rev-vdW-DF2 was 1.0 decades off, too high in 10, and passes). The 43 full layers' densities were 27% off, which misses. On metals the outcome was right for 42 of 43 molecules that react on heating, and 18 of 27 that leave whole, which misses. Another 5 of its slowest cases hadn't ended. No rate was checked for a precursor of Mo, Ru or Hf, on a native oxide, or for any precursor on a layer. These are calculated steps on ideal slabs, and no forecast of whether or where a film grows, even where the methods agree. A rule that we built on such steps called 22 of 50 published cases of selective deposition rightly (44%), where always saying “no selectivity” gets 25."], "members": [{"member": "H₂ [hydrogen]", "note": "C₅H₉O₂* + H₂ → tBuCOOH + H*. In r²SCAN+rVV10 that rate is 10^-2.1 s⁻¹. Its cell is the wider one. ", "r²SCAN+rVV10": 1.57, "rev-vdW-DF2": 1.65, "optB88-vdW": 1.72}, {"member": "H₂O [water]", "note": "C₅H₉O₂* + H₂O → tBuCOOH + OH*. A stretch of its way has no located saddle, and a higher one may lie there. In r²SCAN+rVV10 its products lie 0.98 eV above that top, which can matter more to its rate. In r²SCAN+rVV10 that rate is 10^0.4 s⁻¹. Its cell is the wider one.", "r²SCAN+rVV10": 1.32, "rev-vdW-DF2": 1.19, "optB88-vdW": 1.44}], "agreement": {"margin": 0.05, "all methods": {"on_each_member's_sign": {"agree": 2, "disagree": 0}, "on_each_pair's_order": {"agree": 1, "disagree": 0}}, "rev-vdW-DF2 against r²SCAN+rVV10": {"on_each_member's_sign": {"agree": 2, "disagree": 0}, "on_each_pair's_order": {"agree": 1, "disagree": 0}, "mean_difference": -0.025, "mean_absolute_difference_as_percent_of_the_mean_size": 7.3, "mean_absolute_difference_in_changes_between_members_as_percent_of_their_mean_size": 84.0}, "optB88-vdW against r²SCAN+rVV10": {"on_each_member's_sign": {"agree": 2, "disagree": 0}, "on_each_pair's_order": {"agree": 1, "disagree": 0}, "mean_difference": 0.135, "mean_absolute_difference_as_percent_of_the_mean_size": 9.3, "mean_absolute_difference_in_changes_between_members_as_percent_of_their_mean_size": 12.0}}}]}